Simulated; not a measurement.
{"formula": "TcC4H6S4", "space_group": "C2/m", "property": "electric field gradients and quadrupole couplings", "method": {"name": "r²SCAN+rVV10", "program": "dft", "known_error": "In our tests on 74 crystals, 83 quadrupole couplings of various elements lay typically 10% from the measured ones, and within 25% four times in five, though small ones can be far off."}, "notes": ["The gradients are for atoms at rest. Vzz is the tensor's principal value of largest size. A coupling is the size of eQVzz/h, for the isotope's tabulated quadrupole moment Q (Stone, IAEA, INDC(NDS)-0833, 2021). A site's number counts its element's sites in the structure's order.", "Our tests had no ²H. Where water or a CH₃, NH₃ or NH₄ group turns, a measured coupling is an average, and can be far smaller."], "caution": "The crystal's structure or ground state is in some doubt; see the notes after the results.", "values": {"sites": {"Tc": {"Vzz_1e21_V_per_m2": 12.6, "asymmetry": 0.69, "isotope": "99Tc", "quadrupole_coupling_size_MHz": 39.4, "highest_NQR_line_MHz": 6.3}, "C1": {"Vzz_1e21_V_per_m2": -2.3, "asymmetry": 0.58}, "C2": {"Vzz_1e21_V_per_m2": -2.17, "asymmetry": 0.36}, "C3": {"Vzz_1e21_V_per_m2": 2.34, "asymmetry": 0.37}, "H1": {"Vzz_1e21_V_per_m2": 2.87, "asymmetry": 0.07, "isotope": "2H", "quadrupole_coupling_size_MHz": 0.198, "highest_NQR_line_MHz": 0.152}, "H2": {"Vzz_1e21_V_per_m2": 2.82, "asymmetry": 0.07, "isotope": "2H", "quadrupole_coupling_size_MHz": 0.195, "highest_NQR_line_MHz": 0.15}, "H3": {"Vzz_1e21_V_per_m2": 2.77, "asymmetry": 0.03, "isotope": "2H", "quadrupole_coupling_size_MHz": 0.191, "highest_NQR_line_MHz": 0.145}, "H4": {"Vzz_1e21_V_per_m2": 2.75, "asymmetry": 0.04, "isotope": "2H", "quadrupole_coupling_size_MHz": 0.19, "highest_NQR_line_MHz": 0.145}, "S1": {"Vzz_1e21_V_per_m2": 12.5, "asymmetry": 0.64, "Vzz_axis": "at 16° to its shortest bond (to C)", "isotope": "33S", "quadrupole_coupling_size_MHz": 21.0, "highest_NQR_line_MHz": 11.2}, "S2": {"Vzz_1e21_V_per_m2": 12.8, "asymmetry": 0.61, "Vzz_axis": "at 15° to its shortest bond (to C)", "isotope": "33S", "quadrupole_coupling_size_MHz": 21.4, "highest_NQR_line_MHz": 11.3}, "S3": {"Vzz_1e21_V_per_m2": 13.5, "asymmetry": 0.42, "Vzz_axis": "at 19° to its shortest bond (to C)", "isotope": "33S", "quadrupole_coupling_size_MHz": 22.6, "highest_NQR_line_MHz": 11.6}}}, "structure": {"cell": {"a": 14.106, "b": 7.622, "c": 8.957, "beta": 126.62}, "sites": [["Tc", "4i", 0.1008, 0, 0.162], ["C", "4i", 0.3213, 0, 0.6089], ["C", "4i", 0.3791, 0, 0.5313], ["C", "8j", 0.123, 0.099, 0.8091], ["H", "4i", 0.3667, 0, 0.7583], ["H", "4i", 0.4749, 0, 0.6139], ["H", "8j", 0.0714, 0.1532, 0.6687], ["H", "8j", 0.2121, 0.1524, 0.8842], ["S", "4i", 0.1702, 0, 0.4691], ["S", "4i", 0.2996, 0, 0.2933], ["S", "8j", 0.0576, 0.1914, 0.9177]], "relaxed_in": "r²SCAN+rVV10", "starting_structure": "a measured one from the Crystallography Open Database"}, "ground_state": {"method": "r²SCAN+rVV10", "program": "dft", "energy_above_hull_meV_per_atom": 132, "magnetic_order": "none"}, "notes_on_the_results": {"notes": ["By Löwdin's projections, S1's p orbital along the axis of Vzz holds 1.11 electrons, and the two across it 1.58 each on average; S2's p orbital along the axis of Vzz holds 1.12 electrons, and the two across it 1.59 each on average; S3's p orbital along the axis of Vzz holds 1.10 electrons, and the two across it 1.54 each on average. These counts move charge from anions to cations, so they compare only between sites with like neighbours, and to about 0.03 electron. In our tests such counts followed large changes of a gradient, but not always those of about 10%.", "The remaining notes are on the crystal's structure and ground state.", "Its volume ends 8% smaller and its cell's b ends 8% shorter than in the measured structure from which it began. The calculation leaves out thermal and zero-point expansion.", "In our tests on crystals of molecules, so narrow a gap in r²SCAN+rVV10 was typically 25 to 40% narrower than HSE06's."]}, "run_times": {"this_property": ["r²SCAN+rVV10 single point with electric field gradients (30 atoms, 120 k-points): 16 s on 16 vCPUs (AMD EPYC).", "r²SCAN+rVV10 single point (30 atoms, 120 k-points): 18 s on 16 vCPUs (AMD EPYC).", "Together these used 9.1 vCPU-minutes."]}}